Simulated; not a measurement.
{"formula": "BaAgPuS3", "space_group": "Cmcm", "property": "magnetic ground state among collinear orders", "method": {"name": "r²SCAN+rVV10", "program": "dft", "known_error": "On compounds of Ce, Yb and the actinides in our tests, it told rightly whether a magnet has a net moment or is an antiferromagnet in 29 of 41, and gave moments to 30 of 43 that have no magnetic order."}, "notes": ["The moments are spins alone, and a site's is that within a sphere whose radius is about 0.4 of its atom's shortest bond.", "A label such as S1 counts that element's sites, in the structure's order.", "The values with spin–orbit coupling rest on a further run, with no atom moved and the spins started along c. All the others leave it out. A small change in an actinide's spin doesn't show that the coupling matters little.", "A partly filled 5f shell has several states in r²SCAN, and a calculation can end in one that is up to 0.1 eV per atom above the lowest, with another gap and another ranking of the magnetic orders.", "The moments on plutonium are the spins alone, without the orbital moment, which opposes the spin and is usually as large or larger. The real moments on plutonium, and their order, may be quite different, or they may vanish. With five 5f electrons plutonium's real moment is about 1 μB at most, and with six it is zero, so a larger spin here doesn't mean a larger real moment.", "r²SCAN puts the filled 5f levels of plutonium too high and the empty ones too low, so the real gap may be much wider than r²SCAN's."], "caution": "Some of these results are doubtful; see the notes after them.", "structure": {"cell": {"a": 4.169, "b": 13.641, "c": 10.421}, "sites": [["Ag", "4c", 0, 0.4696, 0.25], ["Ba", "4c", 0, 0.747, 0.25], ["Pu", "4a", 0, 0, 0], ["S", "4c", 0, 0.0782, 0.25], ["S", "8f", 0, 0.3644, 0.053]], "relaxed_in": "r²SCAN+rVV10", "starting_structure": "a calculated one from the Alexandria database"}, "values": {"magnetic_order": "ferromagnetic", "kind_of_order_is_decided_in_this_method": false, "net_moment_μB_per_formula_unit": 5.0, "magnetisation_T": 0.39, "site_moments_μB": {"Pu": 4.75, "S1": -0.04, "S2": -0.04}, "with_spin_orbit": {"sizes_of_spin_moments_μB": {"Pu": 4.58}, "net_spin_moment_μB_per_formula_unit": 4.86}, "without_it_on_the_same_k_points": {"sizes_of_spin_moments_μB": {"Pu": 4.75}, "net_spin_moment_μB_per_formula_unit": 5.0}, "list_of_orders": [{"order": "parallel spins", "energy_meV_per_magnetic_atom": 0}, {"order": "spins opposed in none of the Pu–Pu pairs at 4.17 Å, none at 5.21 Å and all at 7.13 Å", "energy_meV_per_magnetic_atom": 0.5}, {"order": "spins opposed in none of the Pu–Pu pairs at 4.17 Å, half at 5.21 Å and none at 7.13 Å", "energy_meV_per_magnetic_atom": 4.2}, {"order": "spins opposed in none of the Pu–Pu pairs at 4.17 Å, half at 5.21 Å and all at 7.13 Å", "energy_meV_per_magnetic_atom": 4.5}, {"order": "spins opposed in all of the Pu–Pu pairs at 4.17 Å, none at 5.21 Å and half at 7.13 Å", "energy_meV_per_magnetic_atom": 11.2}]}, "ground_state": {"method": "r²SCAN+rVV10", "program": "dft", "energy_above_hull_meV_per_atom": 0}, "notes_on_the_results": {"notes": ["By their coarse meshes of k-points, the list's energies can be several meV off.", "The magnetic order is undecided, since the lowest states are too close to rank with confidence. One of them has opposed spins and no net moment, and the values are for another.", "This is the lowest state found from nine collinear starts. The list's distances and energies, per Pu, are from rougher runs with fewer k-points, on the structure relaxed from parallel spins. With the full k-points, and relaxed only where that promised a gain, the best other state lies 0.3 meV per Pu higher. The gap depends on the order: in r²SCAN+rVV10 and on the same k-points, another state, with opposed spins and no net moment, has a gap that is 0.05 eV wider. The list leaves out further states, from +8.5 up."]}}